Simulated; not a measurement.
{"formula": "Cr(BF4)2", "space_group": "C2/c", "property": "band gap and magnetic moments under pressure", "method": {"name": "r²SCAN+U (U = 1 eV on Cr), from cells of slightly less and more volume with the shape and atoms relaxed, at 0 K", "program": "dft", "known_error": "In our tests of r²SCAN on nine mostly stiff crystals without moments, the gap's dE/d ln V was on average 1.0 eV from the measured one and its dE/dP 7 meV per GPa, though a soft crystal's error per GPa can be many times that, and those tests say nothing of a magnet's slopes."}, "notes": ["The remaining notes are on the crystal's structure and ground state.", "In our tests on five chlorides and bromides, the gap in r²SCAN with a U was up to 1.5 eV too narrow. We have tested no fluoride, whose gap may be several eV too narrow.", "r²SCAN+U can choose the wrong magnetic order, or give one to a crystal that really has none."], "caution": "The crystal's structure or ground state is in some doubt; see the notes after the results.", "values": {"gap_slope_with_pressure_meV_per_GPa": -121, "gap_slope_with_log_volume_eV": 1.86, "least_direct_gap_slope_with_log_volume_eV": 1.75, "log_moment_slope_with_log_volume": 0.01, "hydrostatic_bulk_modulus_GPa": 15.3}, "structure": {"cell": {"a": 9.441, "b": 6.618, "c": 9.23, "beta": 112.28}, "sites": [["Cr", "4e", 0, 0.2423, 0.25], ["B", "8f", 0.1963, 0.0189, 0.5624], ["F", "8f", 0.1377, 0.1749, 0.617], ["F", "8f", 0.1431, 0.0323, 0.3941], ["F", "8f", 0.1387, 0.4634, 0.3795], ["F", "8f", 0.1591, 0.1683, 0.1026]], "relaxed_in": "r²SCAN+U (U = 1 eV on Cr)", "starting_structure": "a calculated one from the Alexandria database"}, "ground_state": {"method": "r²SCAN+U", "program": "dft", "energy_above_hull_meV_per_atom": 11, "band_gap_eV": 2.19, "magnetic_order": "ferromagnetic", "kind_of_order_is_decided_in_this_method": false}, "notes_on_the_results": {"notes": ["With 2% less and more volume (steps of 0.02 in ln V), and the shape and atoms relaxed, in the same magnetic order, the pressure changes by +0.35 and −0.26 GPa, which is a bulk modulus of 15.3 GPa. Each 1% of volume changes a by 0.05%, b by 0.89% and c by 0.10%, and the angles too.", "The r²SCAN+U gap changes by −40 meV when squeezed and by +35 meV when stretched, so dE/d ln V is 1.86 eV and dE/dP is −121.4 meV per GPa.", "The least direct gap changes by −37 meV when squeezed and by +33 meV when stretched, so its dE/d ln V is 1.75 eV and its dE/dP is −114.1 meV per GPa.", "The integral of the spin density's size, which is 0.37 μB per atom, changes by −0.02% when squeezed and by +0.02% when stretched, so d ln m/d ln V is 0.01. The net moment doesn't change.", "The remaining notes are on the crystal's structure and ground state.", "The crystal lies 11 meV per atom above another structure of this formula, one from our own calculations in space group C2/m.", "The magnetic order is undecided, since the lowest states are too close to rank with confidence.", "The gap depends on the order: in r²SCAN+U and on the same k-points, another state, with opposed spins and no net moment, has a gap that is 0.08 eV wider."]}, "run_times": {"this_property": ["r²SCAN+U relaxation in a fixed cell, 7 runs (22 atoms, 144 k-points, spin-polarised): from 20 s (1 step) to 53 s (5 steps) on 16 vCPUs (AMD EPYC), summing to 4.5 min.", "r²SCAN+U single point with band energies, 3 runs (22 atoms, 144 k-points, bands at 60 k-points, spin-polarised): 23 to 24 s each on 16 vCPUs (AMD EPYC), summing to 70 s.", "Together these used 90 vCPU-minutes."]}}